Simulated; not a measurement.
{"formula": "NiIrGa", "space_group": "P3m1", "property": "magnetic moments under pressure", "method": {"name": "r²SCAN, from cells of slightly less and more volume with the shape and atoms relaxed, at 0 K", "program": "dft", "known_error": "In our tests of r²SCAN on three strongly magnetic metals, the net moment's fall with pressure was within 12% of the measured one in two of them, but three times too small in YFe₂, and in 29 crystals whose d ln m/d ln V was 1 or more, another meta-GGA found no magnetic order in half, and typically differed by a factor of two in the rest."}, "notes": ["The values leave out spin–orbit coupling.", "The remaining notes are on the crystal's structure and ground state.", "r²SCAN can give a metal moments that are too large, or that the real one lacks, and can choose the wrong order."], "values": {"log_moment_slope_with_log_volume": 1.54, "hydrostatic_bulk_modulus_GPa": 232}, "structure": {"cell": {"a": 4.154, "c": 5.156}, "sites": [["Ni", "1a", 0, 0, 0], ["Ni", "1b", "1/3", "2/3", 0.1757], ["Ir", "1a", 0, 0, 0.4875], ["Ir", "1c", "2/3", "1/3", 0.8162], ["Ga", "1b", "1/3", "2/3", 0.6853], ["Ga", "1c", "2/3", "1/3", 0.298]], "relaxed_in": "r²SCAN", "starting_structure": "a calculated one from the Alexandria database"}, "ground_state": {"method": "r²SCAN", "program": "dft", "energy_above_hull_meV_per_atom": 34, "magnetic_order": "ferromagnetic"}, "notes_on_the_results": {"notes": ["With 2% less and more volume (steps of 0.02 in ln V), and the shape and atoms relaxed, in the same magnetic order, the pressure changes by +4.86 and −4.40 GPa, which is a bulk modulus of 232 GPa. Each 1% of volume changes a by 0.32% and c by 0.36%.", "The integral of the spin density's size, which is 0.20 μB per atom, changes by −3.10% when squeezed and by +3.04% when stretched, so d ln m/d ln V is 1.54. The net moment changes by −0.013 and +0.013 μB per formula unit.", "The remaining notes are on the crystal's structure and ground state.", "Another structure of this formula, one from Alexandria in space group C2/m, lies 16 meV per atom below the crystal."]}, "run_times": {"this_property": ["r²SCAN relaxation in a fixed cell, 5 runs (6 atoms, 1,152 k-points, spin-polarised): from 12 s (3 steps) to 26 s (2 steps) on 16 vCPUs, summing to 99 s."]}}